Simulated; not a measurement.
{"formula": "YSc11", "space_group": "P6/mmm", "property": "Bader charges", "method": {"name": "r²SCAN, with Bader's analysis of the density", "program": "our DFT code", "known_error": "In our tests on over 100 crystals, our DFT code's and VASP's mean charges of an element differed by 0.01 e in the median, and by about 0.3 e at most, in perchlorates, where our DFT code's match a calculation with all the electrons."}, "notes": ["Sites are numbered by element in the order of the structure's list, and are given only where an element's atoms differ by 0.05 e or more.", "A Bader charge is not an oxidation state: in a salt it's usually smaller, and in an alloy it also counts how the atoms share the space.", "Our own script averages the atoms' charges, and gives any maximum of the density on a bond between two like atoms of a non-metal or metalloid to those atoms.", "Electrons between the atoms, as in an electride, count as an atom's unless the density has a maximum there."], "caution": "The crystal's structure or ground state is in some doubt; see the notes after the results.", "values": {"mean_charges_e": {"Y": -0.04, "Sc": 0.0}, "charges_of_unlike_sites_e": {"Sc1": -0.72, "Sc2": -0.11, "Sc3": 0.3}, "mean_basin_volumes_Å3": {"Y": 32.8, "Sc": 25.3}}, "structure": {"cell": {"a": 10.524, "c": 3.241}, "sites": [["Y", "1a", 0, 0, 0], ["Sc", "2c", "1/3", "2/3", 0], ["Sc", "3f", 0.5, 0, 0], ["Sc", "6m", 0.1781, 0.3562, 0.5]], "relaxed_in": "r²SCAN", "starting_structure": "a calculated one from the Alexandria database"}, "ground_state": {"method": "r²SCAN", "program": "our DFT code", "energy_above_hull_meV_per_atom": 65, "magnetic_order": "ferromagnetic", "kind_of_order_is_decided_in_this_method": false}, "notes_on_the_results": {"notes": ["The remaining notes are on the crystal's structure and ground state.", "The magnetic order is undecided, since the lowest states are too close to rank with confidence. DFT often gives a metal weak moments that the real one lacks, so this one's may not be real."]}, "run_times": {"this_property": ["Our DFT code, r²SCAN single point with Bader charges, 2 runs (12 atoms, 540 k-points, spin-polarised): 55 s to 1.8 min each on 16 vCPUs (AMD EPYC)."]}}